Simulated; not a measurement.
{"formula": "RbLi6BiO6", "space_group": "R-3m", "property": "spin–orbit splittings at the band edges", "method": {"name": "r²SCAN with spin–orbit coupling", "program": "dft", "known_error": "In our tests on 11 semiconductors with no atom heavier than tellurium, r²SCAN's split-off energies were typically 5% under the measured ones (in Carrier and Wei, arXiv:cond-mat/0403409), while its gaps are usually too narrow, and its spin splittings have had only one test against measurement (Sakano et al., arXiv:1205.3005)."}, "notes": ["The bands, and so the gap, were made self-consistent with spin–orbit coupling, with no atom moved.", "The crystal has an inversion, which with time reversal keeps every level twofold, so no band's spins are split.", "The remaining notes are on the crystal's structure and ground state.", "The gap in r²SCAN is typically 20 to 30% too narrow, by our tests."], "values": {"r²SCAN_gap_without_the_coupling_eV": 2.31, "r²SCAN_gap_with_the_coupling_eV": 2.34, "valence_top_at": "Γ", "conduction_bottom_at": "Γ", "valence_spin_splitting_meV": 0, "valence_spin_splitting_coefficient_α_eV_Å": 0, "conduction_spin_splitting_meV": 0, "conduction_spin_splitting_coefficient_α_eV_Å": 0}, "structure": {"cell": {"a": 8.448, "c": 7.331}, "sites": [["Rb", "3a", 0, 0, 0], ["Li", "18g", 0.3443, 0, 0.5], ["Bi", "3b", 0, 0, 0.5], ["O", "18h", 0.1235, 0.8765, 0.6545]], "relaxed_in": "r²SCAN", "starting_structure": "a calculated one, made by putting other elements into a structure from the Materials Project or the Crystallography Open Database and relaxing it with the learned potential PET-OMat"}, "ground_state": {"method": "r²SCAN", "program": "dft", "energy_above_hull_meV_per_atom": 0, "magnetic_order": "none"}, "notes_on_the_results": {"notes": ["Without the coupling, neither edge is a threefold level that lies clear of the other bands, so no split-off energy is given."]}, "run_times": {"this_property": ["r²SCAN+SOC single point with band energies (14 atoms, 80 k-points, with a search for the band edges over many further k-points): 11 s on 16 vCPUs (AMD EPYC)."]}}